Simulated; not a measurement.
{"formula": "Zn2In2S5", "space_group": "R3m", "property": "quasiparticle band gap", "method": {"name": "G₀W₀ from r²SCAN, without phonons or spin–orbit coupling, but for the values that name the coupling", "program": "dft", "known_error": "In our tests on 16 semiconductors with heavy atoms, none an oxide, G₀W₀ from r²SCAN missed the measured band gap by 0.2 eV on average without spin–orbit coupling, and by 0.13 with it."}, "notes": ["For the gap with spin–orbit coupling, each band edge is moved as the coupling moves it in r²SCAN.", "The DFT code gives the quasiparticle levels, and our own scripts extrapolate them in plane waves and k-points and interpolate them onto a denser mesh of k-points."], "values": {"band_gap_eV": 1.1, "gap_type": "direct", "valence_top_at": "Γ", "conduction_bottom_at": "Γ", "least_direct_gap_eV": 1.1, "numerical_error_eV": 0.06, "quasiparticle_weight_at_valence_top": 0.74, "quasiparticle_weight_at_conduction_bottom": 0.78, "gap_between_the_same_states_in_r²SCAN_eV": 0.38, "gap_between_the_same_states_with_bare_exchange_eV": 7.0, "band_gap_with_spin_orbit_eV": 1.09, "least_direct_gap_with_spin_orbit_eV": 1.09}, "measured": ["Measured: band gap 2.5 eV (IIIa, 300 K, direct, E perpendicular to c, reflection).", "Measured: band gap 2.7 eV (IIIa, 300 K, direct, E perpendicular to c, absorption).", "Measured: band gap 2.62 eV (IIIa, 300 K, direct, E perpendicular to c, reflection).", "Measured: band gap 2.65 eV (IIIa, 77 K, direct, E perpendicular to c, reflection)."], "structure": {"cell": {"a": 3.864, "c": 45.492}, "sites": [["Zn", "3a", 0, 0, 0], ["Zn", "3a", 0, 0, 0.1691], ["In", "3a", 0, 0, 0.407], ["In", "3a", 0, 0, 0.585], ["S", "3a", 0, 0, 0.0961], ["S", "3a", 0, 0, 0.2233], ["S", "3a", 0, 0, 0.3522], ["S", "3a", 0, 0, 0.4886], ["S", "3a", 0, 0, 0.951]], "relaxed_in": "r²SCAN+rVV10", "starting_structure": "a calculated one from the Materials Project"}, "ground_state": {"method": "r²SCAN+rVV10", "program": "dft", "energy_above_hull_meV_per_atom": 86, "band_gap_eV": 0.37, "magnetic_order": "none"}, "notes_on_the_results": {"notes": ["G₀W₀ starts from r²SCAN without rVV10, whose gap on this structure is 0.38 eV.", "On 392 k-points, with the screening and the empty bands cut off at 100 eV, G₀W₀'s gap is an unconverged 1.08 eV. Extrapolating the mesh, from 128 and 392 points, changes that by +0.03 eV. Extrapolating the basis, by runs with harder PAW files and cutoffs of up to 260 eV on a coarser mesh, and by a remainder that is fitted to higher cutoffs in small cells, changes it by −0.01 eV. The numerical error is about ±0.06 eV, mostly from the basis.", "Spin–orbit coupling changes r²SCAN's gap by under 0.02 eV."]}, "run_times": {"this_property": ["G₀W₀@r²SCAN quasiparticle energies with their ground state, 5 runs (9 atoms): from 5 s (4 k-points, 485 bands, 100 eV screening cutoff) to 34 s (4 k-points, 1,923 bands, 260 eV screening cutoff) on 4 vCPUs (AMD EPYC), summing to 78 s.", "G₀W₀@r²SCAN quasiparticle energies with their ground state, 2 runs (9 atoms, 485 bands, 100 eV screening cutoff): 20 s (64 k-points) and 79 s (128 k-points) on 16 vCPUs (Intel Xeon).", "G₀W₀@r²SCAN quasiparticle energies with their ground state (9 atoms, 392 k-points, 485 bands, 100 eV screening cutoff): 2.3 min on 60 vCPUs (AMD EPYC).", "r²SCAN+rVV10 single point with band energies, 3 runs (9 atoms, 128 k-points): from 6 s (bands at 16 k-points) to 9 s (bands at 44 k-points) on 4 vCPUs (AMD EPYC), summing to 21 s.", "r²SCAN single point, 2 runs (9 atoms): 4 s (64 k-points) and 8 s (200 k-points) on 4 vCPUs (AMD EPYC).", "r²SCAN single point with band energies, 3 runs (9 atoms, 128 k-points): from 6 s (bands at 1 k-point) to 14 s (bands at 88 k-points) on 4 vCPUs (AMD EPYC), summing to 27 s.", "r²SCAN+SOC single point with band energies (9 atoms, 100 k-points, with a search for the band edges over many further k-points): 58 s on 16 vCPUs (Intel Xeon).", "Together these used 3.2 vCPU-hours."]}}